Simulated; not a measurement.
{"formula": "Bi2MoO6", "space_group": "Cmce", "property": "elastic stiffness", "method": {"name": "r²SCAN, from the stresses under small strains with the atoms relaxed, at 0 K", "program": "dft", "known_error": "In our tests of r²SCAN on semiconductors and insulators without moments, the bulk modulus was typically 6% from the measured one (167 crystals), and the shear modulus 4%, mostly too high (57)."}, "notes": ["The values leave out spin–orbit coupling.", "The remaining notes are on the crystal's structure and ground state.", "A real form can lie above another if it is made at high pressure or temperature. DFT can also misrank two forms, as r²SCAN puts rutile above anatase, and hcp Co above bcc.", "The ground state's two gaps alone don't show whether spin–orbit coupling has inverted the bands."], "caution": "Some of these results are doubtful; see the notes after them.", "values": {"bulk_modulus_GPa": null, "shear_modulus_GPa": null, "young_modulus_GPa": null, "poisson_ratio": null, "elastically_stable": null, "elastic_constants_GPa": null, "density_g_per_cm3": 8.41}, "measured": ["Measured on Bi2MoO6 (γ, koechlinite, Pca21): density 8.26 g/cm³ (pycnometry).", "Measured on Bi2MoO6 (γ, Pca21): density 8.25 g/cm³ (X-ray density, X-ray diffraction).", "Measured on Bi2MoO6 (γ'', orthorhombic, metastable): density 7.85 g/cm³ (X-ray density)."], "structure": {"cell": {"a": 5.374, "b": 16.633, "c": 5.387}, "sites": [["Bi", "8f", 0, 0.1726, 0.4769], ["Mo", "4a", 0, 0, 0], ["O", "8e", 0.25, 0.2499, 0.25], ["O", "8e", 0.25, 0.4813, 0.25], ["O", "8f", 0, 0.1099, 0.0767]], "relaxed_in": "r²SCAN", "starting_structure": "a calculated one from the Materials Project"}, "ground_state": {"method": "r²SCAN", "program": "dft", "energy_above_hull_meV_per_atom": 59, "magnetic_order": "none"}, "notes_on_the_results": {"notes": ["A strain of about 1% moves atoms by up to 0.29 Å, too far for the stresses to be taken as linear in it, so there are no reliable elastic constants. The crystal is very soft along that motion, or unstable. Atoms of the site O2, counting that element's sites in the structure's order, move furthest, one of them roughly along [101], under the strain ε₃ = −1%, ε₆ = +1.5% (x along a and y in the plane of a and b).", "A linear fit to the stresses all the same gives, in GPa, C₁₁ = 260, C₁₂ = 52.1, C₁₃ = 71.7, C₂₂ = 115, C₂₃ = 61.2, C₃₃ = 189, C₄₄ = 88.9, C₅₅ = 72.8, C₆₆ = −4.7 (atoms relaxed under strains of about 1%, x along a and y in the plane of a and b). By those the crystal would be mechanically unstable. These numbers may be far off, and don't count as results.", "The remaining notes are on the crystal's structure and ground state.", "The crystal lies 59 meV per atom above another structure of this formula, a measured one (COD 9011351) in space group Pca2_1.", "In r²SCAN, a gap as narrow as this crystal's is often half the real one, or less."]}, "run_times": {"this_property": ["r²SCAN relaxation in a fixed cell for the elastic constants, 6 runs (18 atoms, 11×11×11 k-mesh): from 2.2 min (6 steps) to 11 min (7 steps) on 16 vCPUs, summing to 31 min."]}}